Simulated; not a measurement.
{"formula": "Y4Ru2Zn", "space_group": "R-3m", "property": "relaxed structure and formation energy", "method": {"name": "r²SCAN", "program": "dft", "known_error": "On alloys and other crystals with few anions or none in our tests, it missed measured formation enthalpies by 0.05 eV per atom and volumes by 1.5% on average. Its competing phases and elements may have used any of our builds. Put on one zero, their energies agreed within 0.13 meV per atom in nine of ten, but about one magnetic run in fifty ended in another state."}, "notes": ["A learned potential took the relaxation's first steps, and DFT finished it. No distortion of lower symmetry was looked for, except any that an order of spins or orbitals brings, so the crystal may be unstable against one.", "The hull is built from a list of measured and predicted phases of these elements, in the same method. Most of those were relaxed by a learned potential and then loosely by DFT, which in a few left the potential's cell as it was.", "In our tests the cohesive energies of 22 transition metals missed by 0.4 eV per atom on average, and a compound carries its elements' errors in proportion.", "The states at the Fermi level are averaged over about 0.1 eV.", "A label such as Y1 counts that element's sites, in the structure's order.", "The formation energy is relative to hcp Y (ferromagnetic in r²SCAN, unlike the real metal; the moments lower that metal by about 40 meV per Y atom), hcp Ru and hcp Zn.", "Our list of phases has no other structure of this formula, so none was compared."], "structure": {"cell": {"a": 4.858, "c": 23.412}, "sites": [["Y", "6c", 0, 0, 0.1288], ["Y", "6c", 0, 0, 0.3799], ["Ru", "6c", 0, 0, 0.2533], ["Zn", "3a", 0, 0, 0]], "relaxed_in": "r²SCAN", "before_relaxation": {"source": "a calculated one from the Alexandria database", "space_group": "R-3m", "cell": {"a": 4.88, "c": 23.608}, "sites": [["Y", "6c", 0, 0, 0.1284], ["Y", "6c", 0, 0, 0.3796], ["Ru", "6c", 0, 0, 0.2529], ["Zn", "3a", 0, 0, 0]]}}, "values": {"formation_energy_eV_per_atom": -0.311, "energy_above_hull_meV_per_atom": 55, "cohesive_energy_eV_per_atom": 4.67, "band_gap_eV": 0.0, "states_at_fermi_level_per_eV_per_atom": 0.63, "unenhanced_sommerfeld_coefficient_mJ_per_K2_per_mol_of_atoms": 1.49, "density_g_per_cm3": 6.49, "volume_Å3_per_atom": 22.78, "magnetic_order": "none", "dimensions_of_bonding": 3, "is_polar": false, "nearest_neighbours_Å": {"Y–Ru": 2.91, "Y–Zn": 3.01}, "neighbours": {"Y1": "4 Ru (1 at 2.91 and 3 at 3.03 Å), 1 Zn at 3.01 Å and 6 Y (3 at 3.32 and 3 at 3.40 Å)", "Y2": "4 Ru (3 at 2.91 and 1 at 2.97 Å), 3 Zn at 3.01 Å and 6 Y (3 at 3.40 and 3 at 3.55 Å)", "Ru": "8 Y (4 at 2.91, 1 at 2.97 and 3 at 3.03 Å) and 3 Zn at 3.37 Å", "Zn": "8 Y at 3.01 Å and 6 Ru at 3.37 Å"}, "lowest_mixture_of_other_formulas": [{"formula": "Y2RuZn", "space_group": "P4/mmm", "share_of_atoms": 0.5, "formation_energy_eV_per_atom": -0.396, "structure_is_from": "OQMD"}, {"formula": "Y7Ru3", "space_group": "Pnma", "share_of_atoms": 0.357, "formation_energy_eV_per_atom": -0.326, "structure_is_by_analogy": true}, {"formula": "Y4Ru3Zn", "space_group": "P4/mmm", "share_of_atoms": 0.143, "formation_energy_eV_per_atom": -0.361, "structure_is_from": "Alexandria"}], "energy_above_that_mixture_meV_per_atom": 55}, "notes_on_the_results": {"notes": ["No lower state came from starting with parallel spins."]}, "run_times": {"relaxation_and_ground_state": ["The learned potential PET-MAD, first guess at the structure, which DFT may not use (7 atoms): 14 s on 4 vCPUs (AMD EPYC).", "r²SCAN single point, 5 runs (7 atoms): from 6 s (196 k-points, light settings) to 10 s (500 k-points) on 4 vCPUs (AMD EPYC), summing to 42 s.", "r²SCAN relaxation (7 atoms, 256 k-points, 6 steps): 18 s on 4 vCPUs (AMD EPYC).", "r²SCAN single point with band energies (7 atoms, 256 k-points, bands at 154 k-points): 13 s on 4 vCPUs (AMD EPYC).", "Together these used 5.8 vCPU-minutes."]}}